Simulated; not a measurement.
{"formula": "K3Tl4InI8", "space_group": "R-3m", "property": "orbital make-up of the electronic states", "method": {"name": "r²SCAN+rVV10, with Löwdin's projections of the states", "program": "our DFT code", "known_error": "In our tests on 61 crystals, our DFT code and VASP agreed within 0.05 eV on a centre and 1 point on a share nine times in ten, but another choice of orbitals often changes a share by 10 to 60% of itself, and typically moves a centre by 0.1 eV, or by 0.3 for an early metal's d and 0.7 for a metal's p."}, "notes": ["Our DFT code projects the states on free atoms' orbitals, made orthogonal by Löwdin's method, and our own script averages over energy, so counts and shares are approximate.", "A shell's centre is the mean energy of the middle 80% of its filled states, over all its element's atoms, and its marks are the means around their 10% and 90% points. Its count includes its share of the bonds, so a formally empty shell has one too.", "Energies are from the valence-band top, and states are counted down to −17 eV. A shell may have gaps between its marks, so its centre is a mean and needn't be a level. Weight in a distant band can pull a mark far out, and the centre too.", "The shares of the highest filled and the lowest empty state are means over any states that are degenerate with them. Those within 0.3 eV can differ, since a flatter band nearby can outweigh that state.", "The rest of the states lies in shells that aren't named, such as most elements' outer s, or in no orbital, as between the atoms. Most metals' empty p shells aren't projected on, so their neighbours' counts and shares take in part of that weight.", "These states are calculated without spin–orbit coupling, which would split I 5p, In 5p and Tl 6p.", "The remaining notes are on the crystal's structure and ground state.", "Without spin–orbit coupling, the gap in r²SCAN+rVV10 of a halide of Tl or Pb is typically about 10% too narrow.", "With spin–orbit coupling a gap in r²SCAN+rVV10 is usually too narrow, so it needn't be nearer the real one than the gap without."], "values": {"filled_shells": {"K 3p": {"electrons_per_atom": 6.0, "centre_eV": -13.82, "lower_mark_eV": -13.9, "upper_mark_eV": -13.7}, "Tl 6s": {"electrons_per_atom": 2.0, "centre_eV": -4.71, "lower_mark_eV": -5.5, "upper_mark_eV": -1.2}, "Tl 6p": {"electrons_per_atom": 0.9, "centre_eV": null, "lower_mark_eV": null, "upper_mark_eV": -2.0}, "In 5s": {"electrons_per_atom": 1.9, "centre_eV": -3.02, "lower_mark_eV": -4.6, "upper_mark_eV": -0.5}, "In 5p": {"electrons_per_atom": 1.0, "centre_eV": null, "lower_mark_eV": null, "upper_mark_eV": -1.8}, "I 5p": {"electrons_per_atom": 5.4, "centre_eV": -2.19, "lower_mark_eV": -3.5, "upper_mark_eV": -1.3}}, "shares_within_0.3_eV_of_the_valence_band_top_percent": {"I 5p": 54, "In 5s": 29, "Tl 6s": 11, "Tl 6p": 3, "In 5p": 1, "the rest": 2}, "shares_within_0.3_eV_of_the_conduction_band_bottom_percent": {"Tl 6p": 50, "In 5p": 31, "I 5p": 4, "the rest": 15}, "shares_of_the_highest_filled_state_percent": {"I 5p": 57, "In 5s": 29, "Tl 6s": 12, "the rest": 1}, "shares_of_the_lowest_empty_state_percent": {"Tl 6p": 49, "In 5p": 35, "I 5p": 2, "the rest": 14}}, "structure": {"cell": {"a": 9.845, "c": 24.242}, "sites": [["K", "9d", 0.5, 0, 0.5], ["Tl", "3a", 0, 0, 0], ["Tl", "9e", 0.5, 0, 0], ["In", "3b", 0, 0, 0.5], ["I", "6c", 0, 0, 0.2496], ["I", "18h", 0.1664, 0.8336, 0.5826]], "relaxed_in": "r²SCAN+rVV10", "starting_structure": "a calculated one from the Alexandria database"}, "ground_state": {"method": "r²SCAN+rVV10", "program": "our DFT code", "energy_above_hull_meV_per_atom": 22, "magnetic_order": "none"}, "notes_on_the_results": {"notes": ["Part of Tl 6p lies far down, among the s bands, which pull its lower mark down to −12.4 eV, and can pull its centre too, which comes out at −3.94 eV, so neither is given as a value.", "Part of In 5p lies far down, among the s bands, which pull its lower mark down to −12.4 eV, and can pull its centre too, which comes out at −3.72 eV, so neither is given as a value.", "The highest energy at which K 3p holds most of the states is −13.77 eV, and the next band begins 1.10 eV above that."]}, "run_times": {"this_property": ["Our DFT code, r²SCAN+rVV10 single point with density of states (16 atoms, 3×3×3 k-mesh, 7×7×7 k-mesh for the density of states): 56 s on 16 vCPUs (Intel Xeon)."]}}